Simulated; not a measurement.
{"formula": "La2CoGe2", "space_group": "C2/m", "property": "magnetic ground state among collinear orders", "method": {"name": "r²SCAN", "program": "dft", "known_error": "On metals of V to Ni other than oxides and halides in our tests, it told rightly whether a magnet has a net moment or is an antiferromagnet in 82 of 96, made strong magnets' net moments 14% too large on average, and gave moments to 13 of 22 that have no magnetic order. Its competing phases and elements may have used any of our builds. Put on one zero, their energies agreed within 0.13 meV per atom in nine of ten, but about one magnetic run in fifty ended in another state."}, "notes": ["The moments are spins alone, and a site's is that within a sphere whose radius is about 0.4 of its atom's shortest bond.", "A label such as La2 counts that element's sites, in the structure's order.", "r²SCAN puts the magnetic metals Cr, Fe and Co too low in energy beside many of their compounds, so one that has been made can seem unstable, most of all where that element is among its competing phases.", "Plain r²SCAN's moments in the antiferromagnetic metals that we tested were about right where the measured ones are large, but 1 to 2 μB too high where those are about 2 μB or less. Plain r²SCAN also gives moments, small or large, to many metals that have no magnetic order."], "caution": "Some of these results are doubtful; see the notes after them.", "structure": {"cell": {"a": 11.271, "b": 4.337, "c": 11.088, "beta": 118.93}, "sites": [["La", "4i", 0.1067, 0, 0.402], ["La", "4i", 0.2987, 0, 0.8557], ["Co", "4i", 0.4548, 0, 0.1991], ["Ge", "4i", 0.0485, 0, 0.915], ["Ge", "4i", 0.3911, 0, 0.3797]], "relaxed_in": "r²SCAN", "starting_structure": "a calculated one from the Alexandria database"}, "values": {"magnetic_order": "antiferromagnetic", "kind_of_order_is_decided_in_this_method": true, "net_moment_μB_per_formula_unit": 0.0, "site_moments_μB": {"La2": [0.07, -0.07], "Co": [1.53, -1.53]}, "list_of_orders": [{"order": "the ground state's order (spins opposed in all of the Co–Co pairs at 4.34 Å, none at 4.97 Å and all at 6.29 Å)", "energy_meV_per_magnetic_atom": -23}, {"order": "spins opposed in none of the Co–Co pairs at 4.34 Å, all at 4.97 Å and all at 6.29 Å", "energy_meV_per_magnetic_atom": -20}, {"order": "spins opposed in none of the Co–Co pairs at 4.34 Å, none at 4.97 Å and all at 6.29 Å", "energy_meV_per_magnetic_atom": -17.6}, {"order": "spins opposed in all of the Co–Co pairs at 4.34 Å, all at 4.97 Å and all at 6.29 Å", "energy_meV_per_magnetic_atom": -15.6}, {"order": "parallel spins", "energy_meV_per_magnetic_atom": 0}]}, "ground_state": {"method": "r²SCAN", "program": "dft", "energy_above_hull_meV_per_atom": 64}, "notes_on_the_results": {"notes": ["By their coarse meshes of k-points, the list's energies can be several meV off.", "Spins are opposed in all of the Co–Co pairs at 4.34 Å and in none at 4.99 Å. The spins form (1 1 −1) layers 2.0 Å apart, two up and two down.", "This is the lowest state found from 13 collinear starts. The list's distances and energies, per Co, are from rougher runs with fewer k-points, on the structure relaxed from parallel spins. With the two compared states relaxed and with the full k-points, this state lies 26 meV per Co below parallel spins. The list leaves out further states, from −14.3 up.", "By our own fit to the orders' energies, the couplings compete. So a non-collinear order, which this search leaves out, may be lower.", "In its magnetic order, a distortion shifts atoms by up to 0.01 Å, which is averaged out in the structure that is given."]}}